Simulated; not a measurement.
{"formula": "Cs2GaNpBr6", "space_group": "C2/m", "property": "magnetic ground state among collinear orders", "method": {"name": "r²SCAN+rVV10", "program": "dft", "known_error": "On compounds of Ce, Yb and the actinides in our tests, it told rightly whether a magnet has a net moment or is an antiferromagnet in 29 of 41, and gave moments to 30 of 43 that have no magnetic order."}, "notes": ["The moments are spins alone, and a site's is that within a sphere whose radius is about 0.4 of its atom's shortest bond.", "The values with spin–orbit coupling rest on a further run, with no atom moved and the spins started along c. All the others leave it out. A small change in an actinide's spin doesn't show that the coupling matters little.", "A partly filled 5f shell has several states in r²SCAN, and a calculation can end in one that is up to 0.1 eV per atom above the lowest, with another gap and another ranking of the magnetic orders. An order of the 5f electrons can distort a crystal far more here than it really does: in our tests it strained a cubic one by 3.5%.", "The moments on neptunium are the spins alone, without the orbital moment, which opposes the spin and is usually as large or larger. The real moments on neptunium, and their order, may be quite different, or they may vanish.", "r²SCAN puts the filled 5f levels of neptunium too high and the empty ones too low, so the real gap may be much wider than r²SCAN's, as it was by 1.5 to 2 eV in our tests of three dioxides."], "caution": "Some of these results are doubtful; see the notes after them.", "structure": {"cell": {"a": 14.081, "b": 7.964, "c": 8.493, "beta": 125.94}, "sites": [["Cs", "4i", 0.2527, 0, 0.7502], ["Ga", "2a", 0, 0, 0], ["Np", "2d", 0, 0.5, 0.5], ["Br", "4i", 0.2563, 0, 0.1754], ["Br", "8j", 0.0425, 0.2504, 0.303]], "relaxed_in": "r²SCAN+rVV10", "starting_structure": "a calculated one from the Alexandria database"}, "values": {"magnetic_order": "ferromagnetic", "kind_of_order_is_decided_in_this_method": false, "net_moment_μB_per_formula_unit": 4.0, "magnetisation_T": 0.12, "site_moments_μB": {"Np": 3.75}, "with_spin_orbit": {"sizes_of_spin_moments_μB": {"Np": 3.62}, "net_spin_moment_μB_per_formula_unit": 3.88}, "without_it_on_the_same_k_points": {"sizes_of_spin_moments_μB": {"Np": 3.75}, "net_spin_moment_μB_per_formula_unit": 4.0}, "list_of_orders_from_another_structure_or_filling": [{"order": "spins opposed in none of the Np–Np pairs at 8.17 Å and half at 8.21 Å", "energy_meV_per_magnetic_atom": -229}, {"order": "parallel spins", "energy_meV_per_magnetic_atom": 0}, {"order": "spins opposed in none of the Np–Np pairs at 8.17 Å and all at 8.21 Å", "energy_meV_per_magnetic_atom": 0.2}, {"order": "spins opposed in all of the Np–Np pairs at 8.17 Å and half at 8.21 Å", "energy_meV_per_magnetic_atom": 178}]}, "ground_state": {"method": "r²SCAN+rVV10", "program": "dft", "energy_above_hull_meV_per_atom": 69}, "notes_on_the_results": {"notes": ["By their coarse meshes of k-points, the list's energies can be several meV off.", "The crystal's relaxation began in space group Immm with 10 atoms in the primitive cell, and didn't keep that symmetry.", "The magnetic order is undecided, since the lowest states are too close to rank with confidence. One of them has opposed spins and no net moment, and the values are for another.", "This is the lowest state found from four collinear starts. The list's distances and energies, per Np, are from rougher runs with fewer k-points, on the structure to which parallel spins first relaxed. With the two compared states relaxed and with the full k-points, the best other state lies 0.1 meV per Np higher. The gap depends on the order: in r²SCAN+rVV10 and on the same k-points, another state, with opposed spins and no net moment, has a gap that is 0.11 eV wider.", "Parallel spins gain 355 meV per Np by a distortion that changes the crystal's symmetry, to which an opposed order led, and the comparison allows for that. Much of that gain may come from another filling of the f orbitals, and not from the atoms' moves.", "The list is from before parallel spins gained 355 meV per Np, so its differences hold much of that gain, and aren't couplings of the spins."]}}